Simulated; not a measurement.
{"formula": "LiTl2AgSe4", "space_group": "I-4", "property": "orbital make-up of the electronic states", "method": {"name": "r²SCAN+rVV10, with Löwdin's projections of the states", "program": "our DFT code", "known_error": "In our tests on 61 crystals, our DFT code and VASP agreed within 0.05 eV on a centre and 1 point on a share nine times in ten, but another choice of orbitals often changes a share by 10 to 60% of itself, and typically moves a centre by 0.1 eV, or by 0.3 for an early metal's d and 0.7 for a metal's p."}, "notes": ["Our DFT code projects the states on free atoms' orbitals, made orthogonal by Löwdin's method, and our own script averages over energy, so counts and shares are approximate.", "A shell's centre is the mean energy of the middle 80% of its filled states, over all its element's atoms, and its marks are the means around their 10% and 90% points. Its count includes its share of the bonds, so a formally empty shell has one too.", "Energies are from the valence-band top, and states are counted down to −12 eV, or −17 for Tl 6s, Tl 6p and Se 4p. A shell may have gaps between its marks, so its centre is a mean and needn't be a level. Weight in a distant band can pull a mark far out, and the centre too.", "The shares of the highest filled and the lowest empty state are means over any states that are degenerate with them. Those within 0.3 eV can differ, since a flatter band nearby can outweigh that state.", "The rest of the states lies in shells that aren't named, such as most elements' outer s, or in no orbital, as between the atoms. At the lowest empty state it is so large that the named shells are a poor description. Most metals' empty p shells aren't projected on, so their neighbours' counts and shares take in part of that weight.", "These states are calculated without spin–orbit coupling, which would split Se 4p and Tl 6p.", "The remaining notes are on the crystal's structure and ground state.", "r²SCAN+rVV10 puts Cu's and Ag's filled d levels too high, so such a compound's gap is typically 0.6 to 1.1 eV too narrow, and can close."], "caution": "Some of these results are doubtful; see the notes after them.", "structure": {"cell": {"a": 6.063, "c": 12.073}, "sites": [["Li", "2a", 0, 0, 0], ["Tl", "2b", 0, 0, 0.5], ["Tl", "2c", 0, 0.5, 0.25], ["Ag", "2d", 0, 0.5, 0.75], ["Se", "8g", 0.2364, 0.2431, 0.8782]], "relaxed_in": "r²SCAN+rVV10", "starting_structure": "a calculated one, made by putting other elements into a structure from the Materials Project or the Crystallography Open Database and relaxing it with the learned potential PET-OMat"}, "values": {"filled_shells": {"Tl 6s": {"electrons_per_atom": 1.2, "centre_eV": -6.39, "lower_mark_eV": -11.1, "upper_mark_eV": -4.5}, "Tl 6p": {"electrons_per_atom": 1.5, "centre_eV": null, "lower_mark_eV": null, "upper_mark_eV": -1.4}, "Ag 4d": {"electrons_per_atom": 9.8, "centre_eV": -3.08, "lower_mark_eV": -3.8, "upper_mark_eV": -1.0}, "Se 4p": {"electrons_per_atom": 4.6, "centre_eV": -2.21, "lower_mark_eV": -5.0, "upper_mark_eV": -0.5}}, "shares_within_0.3_eV_of_the_valence_band_top_percent": {"Se 4p": 78, "Ag 4d": 17, "Tl 6p": 1, "the rest": 3}, "shares_within_0.3_eV_of_the_conduction_band_bottom_percent": {"Se 4p": 45, "Tl 6s": 21, "Ag 4d": 2, "the rest": 31}, "shares_of_the_highest_filled_state_percent": {"Se 4p": 80, "Ag 4d": 16, "Tl 6p": 1, "the rest": 3}, "shares_of_the_lowest_empty_state_percent": {"Se 4p": 36, "Tl 6s": 24, "the rest": 40}}, "ground_state": {"method": "r²SCAN+rVV10", "program": "our DFT code", "energy_above_hull_meV_per_atom": 18, "magnetic_order": "none"}, "notes_on_the_results": {"notes": ["Part of Tl 6p lies far down, among the s bands, which pull its lower mark down to −13.2 eV, and can pull its centre too, which comes out at −4.82 eV, so neither is given as a value.", "At the conduction-band bottom the band is so light that few k-points lie near it, so the shares within 0.3 eV of it may be off by 10 points."]}, "run_times": {"this_property": ["Our DFT code, r²SCAN+rVV10 single point with density of states (8 atoms, 6×6×6 k-mesh, 10×10×10 k-mesh for the density of states): 60 s on 16 vCPUs (Intel Xeon)."]}}